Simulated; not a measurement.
{"formula": "Ta2WSe2S4", "space_group": "P3m1", "property": "magnetic ground state among collinear orders", "method": {"name": "r²SCAN+rVV10", "program": "dft", "known_error": "On metals with no moment on V to Ni or in an f shell in our tests, it told rightly whether a magnet has a net moment or is an antiferromagnet in 4 of 7, gave moments to 7 of 18 that have no magnetic order, and made weak magnets' moments several times too large. Its competing phases and elements may have used one too. Put on one zero, their energies agreed within 0.13 meV per atom in nine of ten, but about one magnetic run in fifty ended in another state."}, "notes": ["The moments are spins alone, and a site's is that within a sphere whose radius is about 0.4 of its atom's shortest bond.", "A label such as Ta1 counts that element's sites, in the structure's order."], "caution": "Some of these results are doubtful; see the notes after them.", "values": {"magnetic_order": "ferromagnetic", "kind_of_order_is_decided_in_this_method": false, "net_moment_μB_per_formula_unit": 1.29, "magnetisation_T": 0.081, "site_moments_μB": {"Ta1": 0.3, "Ta2": 0.28}, "spin_polarisation_at_fermi_level_percent": -46, "with_spin_orbit": {"sizes_of_spin_moments_μB": {"Ta": 0.27}, "net_spin_moment_μB_per_formula_unit": 1.21}, "without_it_on_the_same_k_points": {"sizes_of_spin_moments_μB": {"Ta": 0.31}, "net_spin_moment_μB_per_formula_unit": 1.4}, "list_of_orders": [{"order": "spins opposed in none of the Ta1–Ta2 pairs at 6.45 Å and all at 13.37 Å", "energy_meV_per_magnetic_atom": 0.0}, {"order": "parallel spins", "energy_meV_per_magnetic_atom": 0}, {"order": "spins opposed in all of the Ta1–Ta2 pairs at 6.45 Å and all at 13.37 Å", "energy_meV_per_magnetic_atom": 0.9}, {"order": "spins opposed in all of the Ta1–Ta2 pairs at 6.45 Å and none at 13.37 Å", "energy_meV_per_magnetic_atom": 2.7}]}, "structure": {"cell": {"a": 3.317, "c": 19.406}, "sites": [["Ta", "1a", 0, 0, 0], ["Ta", "1b", "1/3", "2/3", 0.3176], ["W", "1a", 0, 0, 0.6449], ["Se", "1b", "1/3", "2/3", 0.5594], ["Se", "1b", "1/3", "2/3", 0.7304], ["S", "1a", 0, 0, 0.2374], ["S", "1a", 0, 0, 0.398], ["S", "1b", "1/3", "2/3", 0.0802], ["S", "1b", "1/3", "2/3", 0.9196]], "relaxed_in": "r²SCAN+rVV10", "starting_structure": "a calculated one from the Alexandria database"}, "ground_state": {"method": "r²SCAN+rVV10", "program": "dft", "energy_above_hull_meV_per_atom": 21}, "notes_on_the_results": {"notes": ["The values with spin–orbit coupling rest on a further run, with no atom moved and the spins started along c. All the others leave it out. A first run with the coupling lost most or all of the spin moments, or their order, so the values with it are from a repeat, which used direct minimisation and ended lower in energy.", "By their coarse meshes of k-points, the list's energies can be several meV off.", "The polarisation is averaged over about 0.1 eV, and is negative since it favours the minority spin.", "The magnetic order is undecided, since the lowest states are too close to rank with confidence. One of them has opposed spins and no net moment, and the values are for another. DFT often gives a metal weak moments that the real one lacks, so this one's may not be real.", "This is the lowest state found from 17 collinear starts. The list's distances and energies, per Ta, are from rougher runs with fewer k-points, on the structure relaxed from parallel spins. With the two compared states relaxed and with the full k-points, the best other state lies within 0.1 meV per Ta of it. The list leaves out further states, from +3.7 up."]}}